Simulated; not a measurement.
{"formula": "Y2MoCoSi2C", "space_group": "Cm", "property": "Bader charges", "method": {"name": "r²SCAN, with Bader's analysis of the density", "program": "our DFT code", "known_error": "In our tests on over 100 crystals, our DFT code's and VASP's mean charges of an element differed by 0.01 e in the median, and by about 0.3 e at most, in perchlorates, where our DFT code's match a calculation with all the electrons."}, "notes": ["Sites are numbered by element in the order of the structure's list, and are given only where an element's atoms differ by 0.05 e or more.", "A Bader charge is not an oxidation state: in a salt it's usually smaller, and in an alloy it also counts how the atoms share the space.", "Our own script averages the atoms' charges, and gives any maximum of the density on a bond between two like atoms of a non-metal or metalloid to those atoms.", "Electrons between the atoms, as in an electride, count as an atom's unless the density has a maximum there.", "The remaining notes are on the crystal's structure and ground state.", "r²SCAN puts the magnetic metals Cr, Fe and Co too low in energy beside many of their compounds, so one that has been made can seem unstable, most of all where that element is among its competing phases."], "structure": {"cell": {"a": 10.901, "b": 3.885, "c": 6.957, "beta": 128.23}, "sites": [["Y", "2a", 0, 0, 0], ["Y", "2a", 0.1341, 0, 0.5953], ["Mo", "2a", 0.3693, 0, 0.2102], ["Co", "2a", 0.7706, 0, 0.3874], ["Si", "2a", 0.4049, 0, 0.596], ["Si", "2a", 0.7017, 0, 0.9848], ["C", "2a", 0.5762, 0, 0.3048]], "relaxed_in": "r²SCAN", "starting_structure": "a calculated one from the Open Quantum Materials Database"}, "values": {"mean_charges_e": {"Y": 1.71, "Mo": 0.24, "Co": -0.34, "Si": -0.89, "C": -1.54}, "charges_of_unlike_sites_e": {"Si1": -0.75, "Si2": -1.03}, "mean_basin_volumes_Å3": {"Y": 14.9, "Mo": 17.4, "Co": 14.1, "Si": 20.4, "C": 13.6}}, "ground_state": {"method": "r²SCAN", "program": "our DFT code", "energy_above_hull_meV_per_atom": 52, "magnetic_order": "none"}, "run_times": {"this_property": ["Our DFT code, r²SCAN single point with Bader charges (7 atoms, 756 k-points): 49 s on 4 vCPUs (AMD EPYC)."]}}